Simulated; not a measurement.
{"formula": "LiHBrCl", "space_group": "Cm", "property": "effective masses", "method": {"name": "r²SCAN+rVV10 without spin–orbit coupling or phonons, as the bare bands' conductivity masses, averaged over each edge's carriers at 300 K", "program": "The DFT code and BoltzTraP2 26.3.1", "known_error": "In our tests against HSE06 with spin–orbit coupling, r²SCAN's mean masses were 8% off for the electrons of 12 semiconductors and 13% off for the holes of nine, which were mostly too light."}, "notes": ["The layers lie in the ab plane.", "A carrier's mass is the harmonic mean over directions.", "The distance to the next band is the least at one k-point, among the states within 0.1 eV of the edge.", "The remaining notes are on the crystal's structure and ground state.", "The gap of a halide in r²SCAN+rVV10 is typically 25 to 35% too narrow, by our tests."], "values": {"electron_mass_mₑ": 0.45, "electron_masses_by_direction_mₑ": {"at 2° from c": 0.28, "along b": 0.62, "at 2° from the normal to the bc plane": 0.65}, "electron_mass_within_layers_mₑ": 0.56, "electron_density_of_states_mass_mₑ": 0.47, "effective_density_of_conduction_states_at_300_K_per_cm3": 8.2e+18, "conduction_bottom_at": "Γ", "distance_to_the_next_conduction_band_eV": 1.84, "hole_mass_mₑ": 1.9, "hole_masses_by_direction_mₑ": {"at 6° from a": 0.98, "along b": 2.4, "at 6° from the normal to the ab plane": 8.2}, "hole_mass_within_layers_mₑ": 1.4, "hole_density_of_states_mass_mₑ": 2.4, "effective_density_of_valence_states_at_300_K_per_cm3": 9.5e+19, "valence_top_at": "Γ", "distance_to_the_next_valence_band_eV": 0.0}, "structure": {"cell": {"a": 7.014, "b": 4.092, "c": 7.027, "beta": 120.37}, "sites": [["Li", "2a", 0, 0, 0], ["H", "2a", 0.2547, 0, 0.5388], ["Br", "2a", 0.2697, 0, 0.864], ["Cl", "2a", 0.3039, 0, 0.3802]], "relaxed_in": "r²SCAN+rVV10", "starting_structure": "a calculated one from the Alexandria database"}, "ground_state": {"method": "r²SCAN+rVV10", "program": "dft", "energy_above_hull_meV_per_atom": 40, "magnetic_order": "none"}, "run_times": {"this_property": ["r²SCAN+rVV10 single point with band energies, 5 runs (4 atoms, 120 k-points): from 12 s (bands at 163 k-points) to 18 s (bands at 261 k-points) on 4 vCPUs (Intel Xeon), summing to 79 s.", "BoltzTraP2, band interpolation and Boltzmann transport (4 atoms, 4 bands, 681 irreducible k-points): 14 s on 4 vCPUs (AMD EPYC).", "Together these used 6.2 vCPU-minutes."]}}